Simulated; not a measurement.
{"formula": "Ba2P2TeO9", "space_group": "P-1", "property": "band gap under pressure", "method": {"name": "r²SCAN, from cells of slightly less and more volume with the shape and atoms relaxed, at 0 K", "program": "dft", "known_error": "In our tests of r²SCAN on nine mostly stiff crystals without moments, the gap's dE/d ln V was on average 1.0 eV from the measured one and its dE/dP 7 meV per GPa, though a soft crystal's error per GPa can be many times that."}, "notes": ["The slopes leave out spin–orbit coupling, which can change them.", "The remaining notes are on the crystal's structure and ground state.", "The gap in r²SCAN is typically 20 to 30% too narrow, by our tests."], "caution": "Some of these results are doubtful; see the notes after them.", "values": {"gap_slope_with_pressure_meV_per_GPa": 3.3, "gap_slope_with_log_volume_eV": -0.18, "least_direct_gap_slope_with_log_volume_eV": -0.05, "hydrostatic_bulk_modulus_GPa": 53.5}, "structure": {"cell": {"a": 6.955, "b": 7.407, "c": 8.934, "alpha": 76.84, "beta": 80.1, "gamma": 75.66}, "sites": [["Ba", "2i", 0.1027, 0.3834, 0.2434], ["Ba", "2i", 0.3673, 0.8052, 0.4173], ["P", "2i", 0.1381, 0.1213, 0.6463], ["P", "2i", 0.3775, 0.5193, 0.8172], ["Te", "2i", 0.3525, 0.8883, 0.9555], ["O", "2i", 0.0366, 0.7083, 0.3494], ["O", "2i", 0.0687, 0.9352, 0.6745], ["O", "2i", 0.199, 0.5261, 0.94], ["O", "2i", 0.2767, 0.1104, 0.7763], ["O", "2i", 0.2799, 0.149, 0.4942], ["O", "2i", 0.3302, 0.5211, 0.6568], ["O", "2i", 0.3792, 0.0726, 0.0998], ["O", "2i", 0.4476, 0.6544, 0.1439], ["O", "2i", 0.4688, 0.6999, 0.8051]], "relaxed_in": "r²SCAN", "starting_structure": "a calculated one from the Materials Project"}, "ground_state": {"method": "r²SCAN", "program": "dft", "energy_above_hull_meV_per_atom": 0, "band_gap_eV": 4.15, "band_gap_with_spin_orbit_eV": 4.12, "magnetic_order": "none"}, "notes_on_the_results": {"notes": ["With 2% less and more volume (steps of 0.02 in ln V), and the shape and atoms relaxed, the pressure changes by +1.12 and −1.02 GPa, which is a bulk modulus of 53.5 GPa. Each 1% of volume changes a by 0.30%, b by 0.26% and c by 0.43%, and the angles too.", "The r²SCAN gap changes by +5 meV when squeezed and by −2 meV when stretched, so dE/d ln V is −0.18 eV and dE/dP is 3.3 meV per GPa. The two sides differ, so that slope is rough.", "The least direct gap changes by +2 meV when squeezed and by 0 meV when stretched, so its dE/d ln V is −0.05 eV and its dE/dP is 0.9 meV per GPa. The two sides differ, so that slope is rough.", "A slope of under 1 eV in the volume is within the method's error, so even its sign is unsure."]}, "run_times": {"this_property": ["r²SCAN relaxation in a fixed cell, 11 runs (28 atoms, 100 k-points): from 45 s (5 steps) to 83 s (9 steps) on 16 vCPUs (AMD EPYC), summing to 11 min.", "r²SCAN single point with band energies, 3 runs (28 atoms, 24 k-points, bands at 47 k-points): 13 to 17 s each on 16 vCPUs (AMD EPYC), summing to 46 s.", "Together these used 3.2 vCPU-hours."]}}